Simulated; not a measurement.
{"formula": "Cu2C5NH4SCl", "space_group": "Pc", "property": "relaxed structure and formation energy", "method": {"name": "r²SCAN", "program": "dft", "known_error": "On compounds other than oxides and halides in our tests, it missed measured formation enthalpies by 0.06 eV per atom and volumes by 1.6% on average. Its competing phases and elements may have used any of our builds. Put on one zero, their energies agreed within 0.13 meV per atom in nine of ten, but about one magnetic run in fifty ended in another state."}, "notes": ["The hull is built from a list of measured and predicted phases of these elements, in the same method. Most of those were relaxed by a learned potential and then loosely by DFT, which in a few left the potential's cell as it was.", "In our tests the cohesive energies of 22 transition metals missed by 0.4 eV per atom on average, and a compound carries its elements' errors in proportion.", "The formation energy leaves out zero-point energy, which matters with so much hydrogen.", "An organic compound can lie far above the hull and still keep, since its bonds change only over high barriers.", "A label such as H1 counts that element's sites, in the structure's order.", "Our list of phases has no other structure of this formula, so none was compared.", "r²SCAN binds monovalent Cu in halides too weakly against divalent Cu and the metal, by 0.3 to 0.5 eV for each Cu atom in our tests against measurement. So it makes the real CuCl, CuBr and CuI unstable, and halides with less Cu too stable.", "r²SCAN puts Cu's and Ag's filled d levels too high, so such a compound's gap is typically 0.6 to 1.1 eV too narrow, and can close."], "structure": {"cell": {"a": 3.882, "b": 7.864, "c": 11.383, "beta": 93.38}, "sites": [["N", "2a", 0, 0.2399, 0], ["H", "2a", 0.1807, 0.3729, 0.3918], ["H", "2a", 0.217, 0.3178, 0.8479], ["H", "2a", 0.7166, 0.4919, 0.2127], ["H", "2a", 0.7776, 0.1915, 0.1576], ["Cu", "2a", 0.0265, 0.0065, 0.468], ["Cu", "2a", 0.4407, 0.1248, 0.6734], ["C", "2a", 0.0864, 0.466, 0.4523], ["C", "2a", 0.1075, 0.3621, 0.9281], ["C", "2a", 0.83, 0.4592, 0.131], ["C", "2a", 0.8628, 0.2908, 0.1001], ["C", "2a", 0.9465, 0.4146, 0.5568], ["S", "2a", 0.9274, 0.199, 0.6001], ["Cl", "2a", 0.4499, 0.0492, 0.3305]], "relaxed_in": "r²SCAN", "before_relaxation": {"source": "a measured one from the Crystallography Open Database", "space_group": "Pc", "cell": {"a": 3.916, "b": 7.837, "c": 11.471, "beta": 93.22}, "sites": [["N", "2a", 0, 0.2397, 0], ["H", "2a", 0.183, 0.3846, 0.4068], ["H", "2a", 0.1983, 0.3329, 0.8584], ["H", "2a", 0.7551, 0.4878, 0.2028], ["H", "2a", 0.7951, 0.2084, 0.1508], ["Cu", "2a", 0.0133, 0.0093, 0.4614], ["Cu", "2a", 0.4724, 0.1249, 0.6827], ["C", "2a", 0.1003, 0.4658, 0.4573], ["C", "2a", 0.1109, 0.3642, 0.9291], ["C", "2a", 0.849, 0.4587, 0.1328], ["C", "2a", 0.8722, 0.2912, 0.1005], ["C", "2a", 0.9668, 0.4156, 0.5603], ["S", "2a", 0.9577, 0.1978, 0.6061], ["Cl", "2a", 0.4627, 0.0613, 0.3323]]}}, "values": {"formation_energy_eV_per_atom": -0.094, "energy_above_hull_meV_per_atom": 238, "cohesive_energy_eV_per_atom": 4.68, "band_gap_eV": 1.6, "gap_is_direct": false, "least_direct_gap_eV": 2.01, "density_g_per_cm3": 2.61, "volume_Å3_per_atom": 12.39, "magnetic_order": "none", "dimensions_of_bonding": 3, "is_polar": true, "nearest_neighbours_Å": {"H–C": 1.08, "N–C": 1.34, "C–C": 1.38, "C–S": 1.77, "N–Cu": 1.98, "Cu–S": 2.18, "Cu–Cl": 2.25}, "neighbours": {"N": "2 C at 1.34 and 1.35 Å (117° apart) and 1 Cu at 1.98 Å", "H1, H2, H3 and H4": "1 C at 1.08 to 1.09 Å", "Cu1": "1 N at 1.98 Å, 1 S at 2.18 Å, 2 Cl at 2.36 and 2.68 Å and 1 Cu at 2.91 Å [CuNSCl₂ tetrahedron, uneven bonds, angles 98 to 123°]", "Cu2": "2 S at 2.19 Å, 1 Cl at 2.25 Å and 1 Cu at 2.91 Å [CuS₂Cl trigonal plane]", "C1 and C3": "1 H at 1.08 Å and 2 C at 1.38 to 1.40 Å (C–C–C 119°)", "C2 and C4": "1 H at 1.08 to 1.09 Å, 1 N at 1.34 to 1.35 Å and 1 C at 1.38 Å (N–C–C 123 to 124°)", "C5": "2 C at 1.40 Å (118° apart) and 1 S at 1.77 Å", "S": "1 C at 1.77 Å and 3 Cu (1 at 2.18 and 2 at 2.19 Å)", "Cl": "3 Cu (1 at 2.25, 1 at 2.36 and 1 at 2.68 Å, the nearest two 117° apart)"}, "shortest_distances_of_other_pairs_Å": {"Cu–C": 2.87}, "lowest_mixture_of_other_formulas": [{"formula": "NH4Cl", "space_group": "P-43m", "share_of_atoms": 0.429, "formation_energy_eV_per_atom": -0.664, "structure_is_from": "the Materials Project"}, {"formula": "C", "share_of_atoms": 0.357}, {"formula": "Cu3S2", "space_group": "P-42_1m", "share_of_atoms": 0.179, "formation_energy_eV_per_atom": -0.267, "structure_is_by_analogy": true}, {"formula": "Cu", "share_of_atoms": 0.036}], "energy_above_that_mixture_meV_per_atom": 238}, "measured": ["Measured at 298 K: a = 3.916 Å, b = 7.837 Å, c = 11.471 Å and β = 93.22° (Hao and Zhang, Crystal Growth & Design, 2008; COD 4503486). The relaxed volume is 1.3% smaller. In the measured cell, the relaxed fractional coordinates put every atom but H within 0.15 Å of its measured place, and every H within 0.20 Å. A measured place of H is often rough, above all where it was found with X-rays, which hardly see H and put it too near the atom that it is bonded to.", "Measured: volume 12.55 Å³/atom (298 K, diffraction)."], "notes_on_the_results": {"notes": ["DFT reaches this structure both by itself and after a learned potential has taken the relaxation's first steps. No distortion of lower symmetry was looked for, except any that an order of spins or orbitals brings, so the crystal may be unstable against one.", "Through its 1 N, 1 S and 2 Cl, Cu1 shares corners with 6 Cu (Cu–S/Cl–Cu 83 to 117°). Through its 2 S and 1 Cl, Cu2 shares corners with 6 Cu (Cu–S/Cl–Cu 83 to 125°). That count leaves out C.", "The formation energy is relative to N₂ molecules, H₂ molecules, fcc Cu, graphite, orthorhombic S₈ and Cl₂ molecules.", "No moments survive from a start with parallel spins.", "The band gap is indirect, from a point near k = (0, 0.28, 0) to the zone-boundary point k = (0.5, 0.5, 0). The least direct gap lies at a point near k = (0, 0.4, 0). Here k is in the reciprocal axes of the conventional cell."]}, "run_times": {"relaxation_and_ground_state": ["The learned potential PET-MAD, first guess at the structure, which DFT may not use (28 atoms): 13 s on 4 vCPUs (Intel Xeon).", "r²SCAN single point, 2 runs (28 atoms, 24 k-points, spin-polarised): 30 to 36 s each on 4 vCPUs (AMD EPYC).", "r²SCAN single point (28 atoms, 120 k-points): 19 s on 16 vCPUs (AMD EPYC).", "r²SCAN relaxation, 2 runs (28 atoms, 7 steps): 13 s (20 k-points) and 16 s (24 k-points) on 16 vCPUs (AMD EPYC).", "r²SCAN single point with band energies, 3 runs (28 atoms, 24 k-points): from 11 s (bands at 19 k-points) to 41 s (bands at 89 k-points) on 16 vCPUs, summing to 66 s.", "Together these used 36 vCPU-minutes."]}}